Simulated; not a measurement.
{"formula": "SrCrRuP2", "space_group": "I-4m2", "property": "altermagnetism and spin splitting", "method": {"name": "r²SCAN", "program": "dft", "known_error": "Its classing of a given order agreed with a second analysis for all 137 antiferromagnets in our tests, so it is as sure as the calculated order and structure."}, "notes": ["The remaining notes are on the crystal's structure and ground state.", "r²SCAN can give a metal moments that are too large, or that the real one lacks, and can choose the wrong order."], "values": {"is_altermagnet": false, "largest_spin_moment_within_a_sphere_μB": 2.53}, "structure": {"cell": {"a": 3.985, "c": 11.664}, "sites": [["Sr", "2a", 0, 0, 0], ["Cr", "2c", 0, 0.5, 0.25], ["Ru", "2d", 0, 0.5, 0.75], ["P", "4e", 0, 0, 0.3547]], "relaxed_in": "r²SCAN", "starting_structure": "a calculated one from the Alexandria database"}, "ground_state": {"method": "r²SCAN", "program": "dft", "energy_above_hull_meV_per_atom": 0, "magnetic_order": "antiferromagnetic"}, "notes_on_the_results": {"notes": ["In the calculated order, spins are parallel out to 5.64 Å, and opposed in all of the Cr–Cr pairs at 6.48 Å and in none at 7.97 Å. The real crystal's pattern can be another.", "It isn't an altermagnet, since a translation takes one spin's atoms to the other's, which makes the two spins' bands the same at every k-point. None of the orders that were searched is one."]}}